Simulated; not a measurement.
{"formula": "LaNi12B6", "space_group": "Cmc2_1", "property": "relaxed structure and ground state", "method": {"name": "rVV10", "program": "VASP 6.6.1", "in_general": "The crystal is relaxed with density functional theory in VASP, a plane-wave PAW code, using rVV10, a nonlocal van der Waals functional, with spin. DFT starts from a learned potential's guess (PET-MAD or PET-OMat) where that lies near the starting structure, and from the starting structure too where the guess goes far. A few collinear magnetic orders are tried wherever a moment survives, and the relaxation keeps the starting symmetry unless such an order lowers it. All this is at 0 K, for perfectly ordered crystals, without zero-point energy, spin–orbit coupling or a Hubbard U. VASP gives the energies, forces and stresses, and our own optimiser moves the atoms and the cell, with the stress corrected for the finite cutoff."}, "structure": {"cell": {"a": 9.661, "b": 7.451, "c": 11.152}, "sites": [["La", "4a", 0, 0.1675, -0.0006], ["Ni", "4a", 0, 0.2238, 0.3992], ["Ni", "4a", 0, 0.4295, 0.5847], ["Ni", "8b", 0.1333, 0.0141, 0.2428], ["Ni", "8b", 0.1331, 0.327, 0.7647], ["Ni", "8b", 0.1326, 0.3431, 0.225], ["Ni", "8b", 0.1816, 0.1881, 0.5623], ["Ni", "8b", 0.1901, 0.4658, 0.4325], ["B", "4a", 0, 0.1637, 0.668], ["B", "4a", 0, 0.4865, 0.3373], ["B", "8b", 0.2053, 0.1911, 0.3781], ["B", "8b", 0.2129, 0.4637, 0.6132]], "relaxed_in": "rVV10", "starting_structure": "a measured one from the Crystallography Open Database", "before_relaxation": {"space_group": "Cmc2_1", "cell": {"a": 9.598, "b": 7.414, "c": 11.075}, "sites": [["La", "4a", 0, 0.1672, 0], ["Ni", "4a", 0, 0.2219, 0.3993], ["Ni", "4a", 0, 0.4324, 0.5837], ["Ni", "8b", 0.1322, 0.0126, 0.2455], ["Ni", "8b", 0.1316, 0.3267, 0.7647], ["Ni", "8b", 0.133, 0.3425, 0.225], ["Ni", "8b", 0.182, 0.1872, 0.5621], ["Ni", "8b", 0.1919, 0.4661, 0.4317], ["B", "4a", 0, 0.167, 0.667], ["B", "4a", 0, 0.486, 0.34], ["B", "8b", 0.205, 0.197, 0.376], ["B", "8b", 0.216, 0.457, 0.614]]}}, "values": {"volume_Å3_per_atom": 10.56, "density_g_per_cm3": 7.51, "formation_energy_eV_per_atom": -0.35, "band_gap_eV": 0.0, "magnetic_order": "none"}, "measured": ["Measured at an unlisted temperature: a = 9.598 Å, b = 7.414 Å and c = 11.075 Å (Izvestiya Akademii Nauk SSSR, Neorganicheskie Materialy 26, 2220, 1990; COD 1511616). The relaxed volume is 1.9% larger. In the measured cell, the relaxed fractional coordinates put every atom within 0.06 Å of its measured place."], "notes_on_the_results": {"notes": ["Relaxed LaNi₁₂B₆: space group Cmc2_1, 38 atoms in the primitive cell, 10.56 Å³ per atom, 7.51 g/cm³", "Neighbours: La has 6 B at 3.10 to 3.32 Å and 18 Ni at 3.11 to 3.42 Å [5 more B at 3.59 to 3.70 Å]. Ni1 has 3 B (2 at 2.01 and 1 at 2.08 Å), 9 Ni at 2.49 to 2.67 Å and 1 La at 3.12 Å. Ni2 and Ni5 have 3 B at 2.06 to 2.19 Å, 9 Ni at 2.46 to 2.64 Å and 1 La at 3.11 to 3.15 Å [more B from 2.79 Å]. Ni3 has 3 B (1 at 2.03, 1 at 2.08 and 1 at 2.12 Å), 8 Ni at 2.46 to 2.74 Å and 2 La at 3.21 and 3.42 Å. Ni4 has 4 B at 2.01 to 2.12 Å, 8 Ni at 2.49 to 2.63 Å and 1 La at 3.15 Å. Ni6 and Ni7 have 4 B at 2.03 to 2.15 Å, 7 Ni at 2.49 to 2.74 Å and 2 La at 3.24 to 3.38 Å [more Ni from 3.34 Å]. B1, B2, B3 and B4 have 7 Ni at 2.01 to 2.19 Å and 1 La at 3.10 to 3.32 Å.", "Formation energy: −0.350 eV per atom, from double hcp La (space group P6_3/mmc), ferromagnetic fcc Ni (space group Fm-3m) and α-rhombohedral B (space group R-3m).", "Magnetism: no moments. No lower state came from starting with parallel or opposed spins.", "Band gap (rVV10): none, so it is a metal. The density of states at the Fermi level, averaged over about 0.1 eV, is 0.46 per eV per atom."]}, "run_times": {"this_calculation": ["The learned potential PET-OMat, first guess at the structure, which DFT may not use (38 atoms): 15 s on 4 vCPUs (AMD EPYC).", "VASP, rVV10 single point, 13 runs: from 12 min (38 atoms, 16 k-points, spin-polarised, light settings) to 2.6 h (76 atoms, 36 k-points, spin-polarised, light settings) on 32 vCPUs, summing to 7.5 h.", "The learned potential PET-OMat, finite-difference Hessian to precondition DFT's relaxation (38 atoms): 16 s on 4 vCPUs (AMD EPYC).", "VASP, rVV10 relaxation (38 atoms, 48 k-points, 7 steps): 45 min on 32 vCPUs (AMD EPYC).", "VASP, rVV10 single point with band energies (38 atoms, 144 k-points, bands at 70 k-points): 58 min on 32 vCPUs (AMD EPYC).", "Together these used 294 vCPU-hours."]}}